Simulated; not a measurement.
{"step": "CH3CH(CH3)NCHCNC(CH2)CH3* + O* → CH3CH(CH3)NCHCNC(CH2)CH2* + OH*", "face": "Ni(111)", "about": "Part of a network of reactions for the thermal atomic layer deposition of Ni on itself. The slab was cut from the crystal at rev-vdW-DF2's lattice (a = 3.497 Å), and is 6.1 Å thick, with its lowest 50% of atoms held. It's a magnet in rev-vdW-DF2, with up to 0.7 μB on an atom, and the learned potentials that proposed its structures take no spin. In rev-vdW-DF2's tests of this slab with Cl, CO and an adatom, a finer k-mesh than the energies' moved an energy of adsorption by up to 0.01 eV (0.8%), a wider cell (where the site was the same) by 0.007 eV (0.4%), and more held layers by 0.01 eV (0.6%), where the percentages are of those energies' mean size. r²SCAN+rVV10 makes the clean slab a stronger magnet than rev-vdW-DF2 does (0.81 μB an atom against 0.65), and can stand apart on it: counted from CH₄ and H₂, it puts a C atom 0.48 eV higher, against at most 0.13 on the pure metals without spin.", "method": "Plane-wave PAW DFT in our DFT code. rev-vdW-DF2 made the structures and vibrations, from starts that learned potentials proposed, and r²SCAN+rVV10, optB88-vdW and RPBE are single points on those structures. optB88-vdW is close kin to rev-vdW-DF2, so their agreement shows little, and RPBE has no dispersion, so it binds large fragments too weakly. A star marks what is adsorbed. Each fragment is alone in its cell on a clean face, where a film that grows is crowded and rough. Energies are electronic, with no zero-point energy unless they say so. The slab is Ni100, with its lowest 50 atoms held, in a cell of 1.32 nm² by 22.5 Å, with a dipole correction. Its k-mesh is 2×2 shifted for structures and 2×2 shifted for energies, which are extrapolated from a Gaussian smearing of 0.2 eV. Each energy had a search for lower electronic states. rev-vdW-DF2's also tested for a magnet, and the other methods have spin only where it found one. Wavenumbers are with the slab held still, so by the reduced mass the stretch of a bond to one of its atoms is too low, by up to about half where that atom is much the lighter. Reactants and products are each at their lowest found, and apart, from runs that aren't among those timed here. Atoms count as bonded within 1.22 times the sum of their covalent radii plus 0.1 Å, and hollows of different stacking aren't told apart.", "search": "The learned potential PET-MAD began 18 scans and 40 guesses with the bonds half made, and refined the lowest, which it also tried at 24 other places. Another learned potential climbed from 32 copies of the lowest tops. DFT tried 3 of the lowest paths, and a lower one may exist. Moves between sites and conformers are taken to be faster than the step. One calculator jumped between all these structures, which is the likely cause of any warning on its trajectory's energy.", "known_errors": ["Against 15 barriers of small molecules on Ru, Rh, Ir and NiAl, derived from measurements (three are those of functionals that match molecular beams, one of them RPBE), the mean absolute error was 0.41 eV (46% of the mean size) in rev-vdW-DF2, 0.50 (55%) in r²SCAN+rVV10, 0.35 (39%) in optB88-vdW and 0.16 (18%) in RPBE. On average rev-vdW-DF2 put the 7 from the gas 0.56 eV (77%) too low, the 5 splittings on the surface 0.29 eV (31%) too low and the 3 recombinations 0.28 eV (22%) too high. In rev-vdW-DF2, 29 differences between them of over 0.2 eV (0.87 on average) were 58% off, and 86% had the right sign. So rev-vdW-DF2 missed our pass mark (0.2 eV and 25%, with differences under 50% off and 85% right in sign). RPBE met it. Trends between faces are barely tested. No measured case had a halogen, a precursor or a large ligand, or was on Mo or a silicide.", "A random 162 steps were searched again on PET-MAD alone, about three times as hard and from another seed. In rev-vdW-DF2 its top was over 0.1 eV lower (about 14% of a typical barrier) in 24, and that much higher in 11. Only 10 of the lower ones were converged saddles that lead to the products, and those were at most 0.5 eV lower.", "As a test of the program alone, VASP made r²SCAN+rVV10 single points on the same structures for 1099 steps of smaller fragments without spin. Its barriers differed from our DFT code's by a mean 0.004 eV (0.6% of their mean size), and by at most 0.03."], "outcome": "The top is a saddle that was converged on DFT's forces, with a negative curvature along its mode. DFT relaxations from its two sides gave the structures before and after it. Those could stop at 0.05 eV/Å, so either may be a shelf and no true minimum.", "top_above_the_reactants_eV": {"rev-vdW-DF2": 1.22, "r²SCAN+rVV10": 1.17, "optB88-vdW": 1.22, "RPBE": 1.32, "range": "0.15 eV, 12% of their mean size (0.05 eV without RPBE)"}, "reaction_energy_eV": {"rev-vdW-DF2": 0.09, "r²SCAN+rVV10": -0.07, "optB88-vdW": 0.07, "RPBE": 0.2, "range": "0.27 eV, 251% of their mean size (0.16 eV without RPBE)", "signs": "differ"}, "rates": {"about": "By transition-state theory, at kT/h over the highest in free energy of the top and the two sides, with no tunnelling, diffusion or count of equivalent paths. Where two fragments meet, a constant is per site, and is to be multiplied by both coverages. The adsorbate's atoms vibrate harmonically on a rigid slab, with imaginary modes and those under 50 cm⁻¹ raised to that, which understates the entropy of what is loosely bound.", "°C": [200, 300, 400], "forward": {"rev-vdW-DF2_zero_point_change_to_the_top_eV": -0.13, "rev-vdW-DF2_prefactor_over_the_top_at_300_°C_per_s": "3.1e+12", "log10_rate_constant_per_s": {"rev-vdW-DF2": [0.9, 2.9, 4.4], "r²SCAN+rVV10": [1.4, 3.4, 4.7], "optB88-vdW": [0.8, 2.8, 4.3], "RPBE": [-0.2, 2.0, 3.6], "range": [1.6, 1.4, 1.1], "range_without_RPBE": [0.6, 0.6, 0.4]}}, "backward": {"rev-vdW-DF2_zero_point_change_to_the_top_eV": -0.12, "rev-vdW-DF2_prefactor_over_the_top_at_300_°C_per_s": "3.6e+12", "log10_rate_constant_per_s": {"rev-vdW-DF2": [1.9, 3.8, 5.1], "r²SCAN+rVV10": [0.7, 2.8, 4.2], "optB88-vdW": [1.6, 3.5, 4.8], "RPBE": [1.9, 3.8, 5.1], "range": [1.2, 1.0, 0.9], "range_without_RPBE": [1.2, 1.0, 0.9]}}}, "in_rev-vdW-DF2": {"apart": {"CH3CH(CH3)NCHCNC(CH2)CH3*": "C to 2 Ni (×2); C to 1 Ni (×2); N to 1 Ni; N to 2 Ni", "O*": "O to 3 Ni", "CH3CH(CH3)NCHCNC(CH2)CH2*": "C to 1 Ni (×4); N to 1 Ni; C to 3 Ni; N to 2 Ni", "OH*": "O to 3 Ni"}, "along_the_path": {"before": {"eV_against_the_top_on_the_structures_mesh": -0.87, "parting_C5–H7_Å": 1.1, "forming_H7–O24_Å": 2.18, "bonded": "C to 2 Ni (×2); H to 1 Ni; C to 1 Ni (×2); N to 1 Ni; N to 2 Ni; O to 3 Ni"}, "top": {"eV_against_the_top_on_the_structures_mesh": 0.0, "parting_C5–H7_Å": 1.54, "forming_H7–O24_Å": 1.11, "bonded": "C to 2 Ni (×2); N to 1 Ni; C to 1 Ni; N to 2 Ni; O to 3 Ni"}, "after": {"eV_against_the_top_on_the_structures_mesh": -0.03, "parting_C5–H7_Å": 1.93, "forming_H7–O24_Å": 1.01, "bonded": "C to 2 Ni (×2); N to 1 Ni; C to 1 Ni; N to 2 Ni; O to 3 Ni"}}, "at_the_top": {"bonds_to_the_slab_Å": {"C1–Ni(s)": [2.07, 2.25], "N9–Ni(s)": [1.91], "C10–Ni(s)": [1.9, 1.94], "C11–Ni(s)": [2.09], "N13–Ni(s)": [1.95, 1.97], "O24–Ni(s)": [1.88, 1.93, 1.98]}, "own_bonds_Å": {"C1–C4": 1.47, "C4–C5": 1.4, "C4–N9": 1.39, "N9–C10": 1.38, "C10–C11": 1.42, "C11–N13": 1.41, "N13–C14": 1.5, "C14–C16": 1.53, "C14–C20": 1.53}, "bader_charge_e": -1.55, "bader_charges_e": {"C1": -0.23, "C4": 0.39, "C5": -0.15, "N9": -1.05, "C10": 0.17, "C11": 0.29, "N13": -0.98, "C14": 0.31, "C16": 0.02, "C20": 0.01, "O24": -1.01}, "work_function_eV": {"clean": 5.34, "with_it": 4.36}, "d_band_centre_of_the_bonded_atoms_when_clean_eV": -1.46, "moment_of_the_cell_μB": {"clean": 64.57, "with_it": 62.18}, "largest_move_of_a_slab_atom_Å": 0.18, "wavenumbers_cm-1": "638i 73 78 90 122 155 185 193 216 232 253 268 293 307 321 341 384 399 411 438 462 475 533 550 580 591 626 646 695 799 831 851 898 904 911 922 948 1002 1026 1049 1081 1101 1101 1126 1150 1230 1248 1252 1279 1325 1342 1347 1355 1362 1402 1425 1428 1441 1447 1545 2627 2840 2931 2936 2997 3001 3006 3011 3015 3017 3031 3123", "structure_Å": "C1 0.00 0.00 1.87; H2 -1.10 -0.26 1.93; H3 0.16 0.93 2.43; C4 0.78 -1.14 2.37; C5 1.88 -1.03 3.24; H6 2.05 -0.07 3.73; H7 3.02 -1.19 2.23; H8 2.18 -1.92 3.79; N9 0.43 -2.37 1.82; C10 1.42 -3.26 1.46; C11 1.67 -4.56 1.97; H12 1.06 -4.94 2.80; N13 2.83 -5.27 1.61; C14 3.58 -5.90 2.74; H15 4.44 -6.41 2.26; C16 4.13 -4.81 3.66; H17 4.80 -5.25 4.41; H18 3.31 -4.29 4.19; H19 4.70 -4.06 3.08; C20 2.77 -6.95 3.49; H21 1.92 -6.52 4.03; H22 2.40 -7.72 2.80; H23 3.41 -7.44 4.24; O24 3.63 -1.40 1.32; Ni(s) -1.35 -0.08 0.07; Ni(s) 1.08 -0.04 0.10; Ni(s) -0.18 -2.29 0.02; Ni(s) 1.01 -4.44 -0.01; Ni(s) 2.44 -2.35 0.14; Ni(s) 2.37 -6.50 0.13; Ni(s) 3.71 -4.47 0.07; Ni(s) 4.92 -2.26 0.09; Ni(s) 3.61 -0.06 0.01"}}, "notes": ["Whatever has over nine atoms other than H is in a wider cell than the rest. Each energy is taken against its own cell's clean slab."], "doubts": ["Some of these results are doubtful; see the notes after them."], "notes_on_the_results": {"doubts": ["CH3CH(CH3)NCHCNC(CH2)CH3* changes the cell's moment by -2.5 μB in rev-vdW-DF2, but by -0.4 in r²SCAN+rVV10, so their magnetic states may differ.", "CH3CH(CH3)NCHCNC(CH2)CH2* changes the cell's moment by -3.0 μB in rev-vdW-DF2, but by -0.7 in r²SCAN+rVV10, so their magnetic states may differ.", "The top changes the cell's moment by -2.4 μB in rev-vdW-DF2, but by +0.0 in r²SCAN+rVV10, so their magnetic states may differ."]}, "run_times": ["a search for a fragment's poses with the learned potential PET-MAD (123 atoms): 1,114 s on 16 vCPUs (Intel Xeon).", "a search for a step's saddles with the learned potential PET-MAD (124 atoms): 2,822 s on 16 vCPUs (AMD EPYC).", "rev-vdW-DF2 search for a saddle and its ends in our DFT code, with the learned potential PET-MAD choosing the steps, 2 runs (124 atoms): 1,367 to 1,898 s each on 16 vCPUs (AMD EPYC).", "rev-vdW-DF2 relaxation of a slab in our DFT code (100 atoms): 535 s on 16 vCPUs (Intel Xeon).", "rev-vdW-DF2 single point on a slab in our DFT code, with a search for lower electronic states, 3 runs (100 to 124 atoms): 275 to 334 s each on 16 vCPUs (AMD EPYC, Intel Xeon).", "r²SCAN+rVV10 single point on a slab in our DFT code, with a search for lower electronic states, 2 runs (100 to 124 atoms): 543 to 720 s each on 16 vCPUs (AMD EPYC).", "optB88-vdW single point on a slab in our DFT code, with a search for lower electronic states, 2 runs (100 to 124 atoms): 272 to 299 s each on 16 vCPUs (AMD EPYC).", "RPBE single point on a slab in our DFT code, with a search for lower electronic states, 2 runs (100 to 124 atoms): 229 to 295 s each on 16 vCPUs (AMD EPYC, Intel Xeon).", "searches for saddles and their ends with a learned potential, and not DFT (124 atoms): 16 s on one shared H100.", "rev-vdW-DF2 force constants of an adsorbate by finite differences in our DFT code, 4 runs (124 atoms): 1,755 to 2,847 s each on 16 vCPUs (AMD EPYC, Intel Xeon)."]}